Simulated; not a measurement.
{"formula": "K3GaSe3", "space_group": "C2/m", "property": "spin–orbit splittings at the band edges", "method": {"name": "r²SCAN with spin–orbit coupling", "program": "dft", "known_error": "In our tests on 11 semiconductors with no atom heavier than tellurium, r²SCAN's split-off energies were typically 5% under the measured ones (in Carrier and Wei, arXiv:cond-mat/0403409), while its gaps are usually too narrow, and its spin splittings have had only one test against measurement (Sakano et al., arXiv:1205.3005)."}, "notes": ["The bands, and so the gap, were made self-consistent with spin–orbit coupling, with no atom moved.", "The crystal has an inversion, which with time reversal keeps every level twofold, so no band's spins are split.", "Coordinates of k are in the reciprocal axes of the conventional cell.", "The remaining notes are on the crystal's structure and ground state.", "The gap in r²SCAN+rVV10 is typically 20 to 30% too narrow, by our tests."], "structure": {"cell": {"a": 8.806, "b": 13.231, "c": 7.727, "beta": 101.24}, "sites": [["K", "4g", 0, 0.176, 0], ["K", "4h", 0, 0.2419, 0.5], ["K", "4i", 0.3946, 0, 0.1464], ["Ga", "4i", 0.1717, 0, 0.6508], ["Se", "4i", 0.1049, 0, 0.3239], ["Se", "8j", 0.2032, 0.3517, 0.2235]], "relaxed_in": "r²SCAN+rVV10", "starting_structure": "a calculated one from the Alexandria database"}, "values": {"r²SCAN_gap_without_the_coupling_eV": 2.71, "r²SCAN_gap_with_the_coupling_eV": 2.68, "valence_top_at": "zone-boundary point k = (0, 1, 0)", "conduction_bottom_at": "Γ", "valence_spin_splitting_meV": 0, "valence_spin_splitting_coefficient_α_eV_Å": 0, "conduction_spin_splitting_meV": 0, "conduction_spin_splitting_coefficient_α_eV_Å": 0}, "ground_state": {"method": "r²SCAN+rVV10", "program": "dft", "energy_above_hull_meV_per_atom": 0, "magnetic_order": "none"}, "notes_on_the_results": {"notes": ["Without the coupling, neither edge is a threefold level that lies clear of the other bands, so no split-off energy is given."]}, "run_times": {"this_property": ["r²SCAN single point (14 atoms, 3×3×3 k-mesh): 17 s on 4 vCPUs (Intel Xeon).", "r²SCAN single point (14 atoms, 96 k-points): 11 s on 16 vCPUs (Intel Xeon).", "r²SCAN single point with band energies (14 atoms, 3×3×3 k-mesh, bands at 44 k-points): 13 s on 16 vCPUs (Intel Xeon).", "r²SCAN single point with band energies (14 atoms, 3×3×3 k-mesh, bands at 10 k-points): 17 s on 4 vCPUs (Intel Xeon).", "r²SCAN+SOC single point with band energies (14 atoms, 3×3×3 k-mesh, with a search for the band edges over many further k-points): 21 s on 16 vCPUs (Intel Xeon).", "Together these used 14 vCPU-minutes."]}}